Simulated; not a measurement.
{"formula": "La6Ga2Si", "space_group": "Immm", "property": "Bader charges", "method": {"name": "r²SCAN, with Bader's analysis of the density", "program": "our DFT code", "known_error": "In our tests on over 100 crystals, our DFT code's and VASP's mean charges of an element differed by 0.01 e in the median, and by about 0.3 e at most, in perchlorates, where our DFT code's match a calculation with all the electrons."}, "notes": ["Sites are numbered by element in the order of the structure's list, and are given only where an element's atoms differ by 0.05 e or more.", "A Bader charge is not an oxidation state: in a salt it's usually smaller, and in an alloy it also counts how the atoms share the space.", "Our own script averages the atoms' charges, and gives any maximum of the density on a bond between two like atoms of a non-metal or metalloid to those atoms.", "Electrons between the atoms, as in an electride, count as an atom's unless the density has a maximum there."], "structure": {"cell": {"a": 9.988, "b": 10.414, "c": 10.675}, "sites": [["La", "8l", 0, 0.3064, 0.2488], ["La", "8m", 0.2123, 0, 0.1681], ["La", "8n", 0.2617, 0.3293, 0], ["Ga", "4g", 0, 0.1338, 0], ["Ga", "4i", 0, 0, 0.3807], ["Si", "2b", 0, 0.5, 0.5], ["Si", "2d", 0.5, 0, 0.5]], "relaxed_in": "r²SCAN", "starting_structure": "a calculated one from the Alexandria database"}, "values": {"mean_charges_e": {"La": 0.85, "Ga": -1.5, "Si": -2.08}, "charges_of_unlike_sites_e": {"La1": 0.73, "La2": 0.9, "La3": 0.91, "Ga1": -1.47, "Ga2": -1.54, "Si1": -2.13, "Si2": -2.02}, "mean_basin_volumes_Å3": {"La": 30.0, "Ga": 29.3, "Si": 38.9}}, "ground_state": {"method": "r²SCAN", "program": "our DFT code", "energy_above_hull_meV_per_atom": 82, "magnetic_order": "none"}, "run_times": {"this_property": ["Our DFT code, r²SCAN single point with Bader charges (18 atoms, 192 k-points): 29 s on 16 vCPUs (Intel Xeon)."]}}